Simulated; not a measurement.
{"series": "A molecule breaks one of a surface atom's bonds (the proton's relay: none; the surface: Si(100)-(2×1), with one F on each dimer atom; the site: 1; the bond: to F; the atom's end groups: F; the atom's bonds to the solid: 3)", "what_changes": "the etchant", "about": "These values are gathered from the members' own records, and the series may have further members that aren't given here. A pair of members is compared in the methods that have both. The methods disagree on it if two put it in opposite orders, each by more than any stated margin, and it's otherwise too close to tell if one is within that margin. Signs are counted likewise. A percentage is null where the mean size is within the margin. Agreement between methods doesn't show that they're right.", "quantities": [{"quantity": "the barrier from the lowest earlier minimum on the surface to the saddle, in eV", "methods_and_checks": ["Plane-wave PAW DFT on slabs in VASP 6.6.1, with no zero-point terms. A learned potential proposed the structures, r²SCAN+rVV10 converged them, and any other method is a single point on those. Where 17 saddles from the same search were set against experiments, mostly for small molecules on silicon and metals, r²SCAN+rVV10's energy from the gas was off by 0.38 eV on average (70% of their mean size), and too low in 16. Against seven measured activation energies of eliminations from silanes, halodisilanes and germanes in the gas, r²SCAN+rVV10 with zero-point terms was off by 0.18 eV on average (8%), and missed our mark on the changes between like reactions (0.28 eV off, or about 100% of their mean size). On those molecules ωB97M-V (7%) and CCSD(T) (5%) met our marks. The highest step of one atom's removal didn't predict the measured activation energies of eight whole etches of Si and SiO₂, and missed our mark. Three of those, all by halogens or their atoms, had a stage for which no path to a stable product was found, and the other five were off by 0.8 eV on average (about 80%). These checks, and any counts of repeated searches, are from calculations in our DFT code, another code. The quickest 26 of 28 steps that were searched afresh in both codes had the same sort of outcome, though in one a search found only a part of the path. Their r²SCAN+rVV10 barriers and other energies differed by a mean 0.018 eV (under 2%), and by at most 0.05 eV but for two reaction energies (0.13 and 0.28 eV), whose searches probably found different products. The other 2 weren't compared. RPBE has no dispersion term, so can put a state that dispersion binds, as it does a large adsorbed molecule, far too high. The methods' agreement is therefore also counted without it. A value “on a cluster” is a hybrid's on the slab, corrected to the named method on a cluster that is cut from it, and so isn't independent of that hybrid's."], "members": [{"member": "H₂O", "r²SCAN+rVV10": 1.14, "CCSD(T) on a cluster": 1.33, "HSE06-D3(BJ)": 1.17, "rev-vdW-DF2": 1.03, "RPBE": 1.12, "ωB97M-V on a cluster": 1.2}, {"member": "MeOH", "r²SCAN+rVV10": 0.86, "CCSD(T) on a cluster": 0.96, "HSE06-D3(BJ)": 0.85, "rev-vdW-DF2": 0.71, "RPBE": 0.9, "ωB97M-V on a cluster": 0.87}, {"member": "NH₃", "r²SCAN+rVV10": 0.72, "HSE06-D3(BJ)": 0.69, "rev-vdW-DF2": 0.56, "RPBE": 0.78, "ωB97M-V on a cluster": 0.63}], "agreement": {"margin": 0.03, "all methods but CCSD(T) on a cluster and RPBE and ωB97M-V on a cluster": {"on_each_member's_sign": {"agree": 3, "disagree": 0}, "on_each_pair's_order": {"agree": 3, "disagree": 0}}, "all methods": {"on_each_member's_sign": {"agree": 3, "disagree": 0}, "on_each_pair's_order": {"agree": 3, "disagree": 0}}, "HSE06-D3(BJ) against r²SCAN+rVV10": {"on_each_member's_sign": {"agree": 3, "disagree": 0}, "on_each_pair's_order": {"agree": 3, "disagree": 0}, "mean_difference": -0.00333, "mean_absolute_difference_as_percent_of_the_mean_size": 2.6, "mean_absolute_difference_in_changes_between_members_as_percent_of_their_mean_size": 14.3}, "rev-vdW-DF2 against r²SCAN+rVV10": {"on_each_member's_sign": {"agree": 3, "disagree": 0}, "on_each_pair's_order": {"agree": 3, "disagree": 0}, "mean_difference": -0.14, "mean_absolute_difference_as_percent_of_the_mean_size": 15.4, "mean_absolute_difference_in_changes_between_members_as_percent_of_their_mean_size": 11.9}, "RPBE against r²SCAN+rVV10": {"on_each_member's_sign": {"agree": 3, "disagree": 0}, "on_each_pair's_order": {"agree": 3, "disagree": 0}, "mean_difference": 0.0267, "mean_absolute_difference_as_percent_of_the_mean_size": 4.4, "mean_absolute_difference_in_changes_between_members_as_percent_of_their_mean_size": 19.0}, "ωB97M-V on a cluster against r²SCAN+rVV10": {"on_each_member's_sign": {"agree": 3, "disagree": 0}, "on_each_pair's_order": {"agree": 3, "disagree": 0}, "mean_difference": -0.00667, "mean_absolute_difference_as_percent_of_the_mean_size": 5.9, "mean_absolute_difference_in_changes_between_members_as_percent_of_their_mean_size": 35.7}, "CCSD(T) on a cluster against r²SCAN+rVV10": {"on_each_member's_sign": {"agree": 2, "disagree": 0}, "on_each_pair's_order": {"agree": 1, "disagree": 0}, "mean_difference": 0.145, "mean_absolute_difference_as_percent_of_the_mean_size": 14.5, "mean_absolute_difference_in_changes_between_members_as_percent_of_their_mean_size": 32.1}}}, {"quantity": "the largest rise on the whole way from the reactants to the products, any desorption included, in eV", "methods_and_checks": ["Plane-wave PAW DFT on slabs in VASP 6.6.1, with no zero-point terms. A learned potential proposed the structures, r²SCAN+rVV10 converged them, and any other method is a single point on those. Where 17 saddles from the same search were set against experiments, mostly for small molecules on silicon and metals, r²SCAN+rVV10's energy from the gas was off by 0.38 eV on average (70% of their mean size), and too low in 16. Against seven measured activation energies of eliminations from silanes, halodisilanes and germanes in the gas, r²SCAN+rVV10 with zero-point terms was off by 0.18 eV on average (8%), and missed our mark on the changes between like reactions (0.28 eV off, or about 100% of their mean size). On those molecules ωB97M-V (7%) and CCSD(T) (5%) met our marks. The highest step of one atom's removal didn't predict the measured activation energies of eight whole etches of Si and SiO₂, and missed our mark. Three of those, all by halogens or their atoms, had a stage for which no path to a stable product was found, and the other five were off by 0.8 eV on average (about 80%). These checks, and any counts of repeated searches, are from calculations in our DFT code, another code. The quickest 26 of 28 steps that were searched afresh in both codes had the same sort of outcome, though in one a search found only a part of the path. Their r²SCAN+rVV10 barriers and other energies differed by a mean 0.018 eV (under 2%), and by at most 0.05 eV but for two reaction energies (0.13 and 0.28 eV), whose searches probably found different products. The other 2 weren't compared. RPBE has no dispersion term, so can put a state that dispersion binds, as it does a large adsorbed molecule, far too high. The methods' agreement is therefore also counted without it. A value “on a cluster” is a hybrid's on the slab, corrected to the named method on a cluster that is cut from it, and so isn't independent of that hybrid's."], "members": [{"member": "H₂O", "r²SCAN+rVV10": 1.14, "CCSD(T) on a cluster": 1.33, "HSE06-D3(BJ)": 1.17, "rev-vdW-DF2": 1.03, "RPBE": 1.12, "ωB97M-V on a cluster": 1.2}, {"member": "MeOH", "r²SCAN+rVV10": 0.86, "CCSD(T) on a cluster": 0.96, "HSE06-D3(BJ)": 0.85, "rev-vdW-DF2": 0.71, "RPBE": 0.98, "ωB97M-V on a cluster": 0.87}, {"member": "NH₃", "r²SCAN+rVV10": 1.16, "HSE06-D3(BJ)": 0.98, "rev-vdW-DF2": 1.03, "RPBE": 0.78, "ωB97M-V on a cluster": 1.07}], "agreement": {"margin": 0.03, "all methods but CCSD(T) on a cluster and RPBE and ωB97M-V on a cluster": {"on_each_member's_sign": {"agree": 3, "disagree": 0}, "on_each_pair's_order": {"agree": 2, "disagree": 0, "too_close_to_tell": 1}}, "all methods": {"on_each_member's_sign": {"agree": 3, "disagree": 0}, "on_each_pair's_order": {"agree": 1, "disagree": 1, "too_close_to_tell": 1}}, "HSE06-D3(BJ) against r²SCAN+rVV10": {"on_each_member's_sign": {"agree": 3, "disagree": 0}, "on_each_pair's_order": {"agree": 2, "disagree": 0, "too_close_to_tell": 1}, "mean_difference": -0.0533, "mean_absolute_difference_as_percent_of_the_mean_size": 7.0, "mean_absolute_difference_in_changes_between_members_as_percent_of_their_mean_size": 70.0}, "rev-vdW-DF2 against r²SCAN+rVV10": {"on_each_member's_sign": {"agree": 3, "disagree": 0}, "on_each_pair's_order": {"agree": 2, "disagree": 0, "too_close_to_tell": 1}, "mean_difference": -0.13, "mean_absolute_difference_as_percent_of_the_mean_size": 12.3, "mean_absolute_difference_in_changes_between_members_as_percent_of_their_mean_size": 13.3}, "RPBE against r²SCAN+rVV10": {"on_each_member's_sign": {"agree": 3, "disagree": 0}, "on_each_pair's_order": {"agree": 1, "disagree": 1, "too_close_to_tell": 1}, "mean_difference": -0.0933, "mean_absolute_difference_as_percent_of_the_mean_size": 16.5, "mean_absolute_difference_in_changes_between_members_as_percent_of_their_mean_size": 166.7}, "ωB97M-V on a cluster against r²SCAN+rVV10": {"on_each_member's_sign": {"agree": 3, "disagree": 0}, "on_each_pair's_order": {"agree": 2, "disagree": 0, "too_close_to_tell": 1}, "mean_difference": -0.00667, "mean_absolute_difference_as_percent_of_the_mean_size": 5.1, "mean_absolute_difference_in_changes_between_members_as_percent_of_their_mean_size": 50.0}, "CCSD(T) on a cluster against r²SCAN+rVV10": {"on_each_member's_sign": {"agree": 2, "disagree": 0}, "on_each_pair's_order": {"agree": 1, "disagree": 0}, "mean_difference": 0.145, "mean_absolute_difference_as_percent_of_the_mean_size": 14.5, "mean_absolute_difference_in_changes_between_members_as_percent_of_their_mean_size": 32.1}}}, {"quantity": "the saddle's energy from the gas, in eV", "methods_and_checks": ["Plane-wave PAW DFT on slabs in VASP 6.6.1, with no zero-point terms. A learned potential proposed the structures, r²SCAN+rVV10 converged them, and any other method is a single point on those. Where 17 saddles from the same search were set against experiments, mostly for small molecules on silicon and metals, r²SCAN+rVV10's energy from the gas was off by 0.38 eV on average (70% of their mean size), and too low in 16. Against seven measured activation energies of eliminations from silanes, halodisilanes and germanes in the gas, r²SCAN+rVV10 with zero-point terms was off by 0.18 eV on average (8%), and missed our mark on the changes between like reactions (0.28 eV off, or about 100% of their mean size). On those molecules ωB97M-V (7%) and CCSD(T) (5%) met our marks. The highest step of one atom's removal didn't predict the measured activation energies of eight whole etches of Si and SiO₂, and missed our mark. Three of those, all by halogens or their atoms, had a stage for which no path to a stable product was found, and the other five were off by 0.8 eV on average (about 80%). These checks, and any counts of repeated searches, are from calculations in our DFT code, another code. The quickest 26 of 28 steps that were searched afresh in both codes had the same sort of outcome, though in one a search found only a part of the path. Their r²SCAN+rVV10 barriers and other energies differed by a mean 0.018 eV (under 2%), and by at most 0.05 eV but for two reaction energies (0.13 and 0.28 eV), whose searches probably found different products. The other 2 weren't compared. RPBE has no dispersion term, so can put a state that dispersion binds, as it does a large adsorbed molecule, far too high. The methods' agreement is therefore also counted without it. A value “on a cluster” is a hybrid's on the slab, corrected to the named method on a cluster that is cut from it, and so isn't independent of that hybrid's."], "members": [{"member": "H₂O", "r²SCAN+rVV10": 0.54, "CCSD(T) on a cluster": 0.81, "HSE06-D3(BJ)": 0.65, "rev-vdW-DF2": 0.49, "RPBE": 1.06, "ωB97M-V on a cluster": 0.65}, {"member": "MeOH", "r²SCAN+rVV10": 0.27, "CCSD(T) on a cluster": 0.47, "HSE06-D3(BJ)": 0.38, "rev-vdW-DF2": 0.2, "RPBE": 0.98, "ωB97M-V on a cluster": 0.35}, {"member": "NH₃", "r²SCAN+rVV10": 0.12, "HSE06-D3(BJ)": 0.16, "rev-vdW-DF2": 0.02, "RPBE": 0.7, "ωB97M-V on a cluster": 0.07}], "agreement": {"margin": 0.03, "all methods but CCSD(T) on a cluster and RPBE and ωB97M-V on a cluster": {"on_each_member's_sign": {"agree": 2, "disagree": 0, "too_close_to_tell": 1}, "on_each_pair's_order": {"agree": 3, "disagree": 0}}, "all methods": {"on_each_member's_sign": {"agree": 2, "disagree": 0, "too_close_to_tell": 1}, "on_each_pair's_order": {"agree": 3, "disagree": 0}}, "HSE06-D3(BJ) against r²SCAN+rVV10": {"on_each_member's_sign": {"agree": 3, "disagree": 0}, "on_each_pair's_order": {"agree": 3, "disagree": 0}, "mean_difference": 0.0867, "mean_absolute_difference_as_percent_of_the_mean_size": 28.0, "mean_absolute_difference_in_changes_between_members_as_percent_of_their_mean_size": 16.7}, "rev-vdW-DF2 against r²SCAN+rVV10": {"on_each_member's_sign": {"agree": 2, "disagree": 0, "too_close_to_tell": 1}, "on_each_pair's_order": {"agree": 3, "disagree": 0}, "mean_difference": -0.0733, "mean_absolute_difference_as_percent_of_the_mean_size": 23.7, "mean_absolute_difference_in_changes_between_members_as_percent_of_their_mean_size": 11.9}, "RPBE against r²SCAN+rVV10": {"on_each_member's_sign": {"agree": 3, "disagree": 0}, "on_each_pair's_order": {"agree": 3, "disagree": 0}, "mean_difference": 0.603, "mean_absolute_difference_as_percent_of_the_mean_size": 194.6, "mean_absolute_difference_in_changes_between_members_as_percent_of_their_mean_size": 45.2}, "ωB97M-V on a cluster against r²SCAN+rVV10": {"on_each_member's_sign": {"agree": 3, "disagree": 0}, "on_each_pair's_order": {"agree": 3, "disagree": 0}, "mean_difference": 0.0467, "mean_absolute_difference_as_percent_of_the_mean_size": 25.8, "mean_absolute_difference_in_changes_between_members_as_percent_of_their_mean_size": 38.1}, "CCSD(T) on a cluster against r²SCAN+rVV10": {"on_each_member's_sign": {"agree": 2, "disagree": 0}, "on_each_pair's_order": {"agree": 1, "disagree": 0}, "mean_difference": 0.235, "mean_absolute_difference_as_percent_of_the_mean_size": 58.0, "mean_absolute_difference_in_changes_between_members_as_percent_of_their_mean_size": 25.9}}}, {"quantity": "the adsorption energy, in eV", "methods_and_checks": ["Plane-wave PAW DFT on slabs in VASP 6.6.1, with no zero-point terms. A learned potential proposed the structures, r²SCAN+rVV10 converged them, and any other method is a single point on those. Where 17 saddles from the same search were set against experiments, mostly for small molecules on silicon and metals, r²SCAN+rVV10's energy from the gas was off by 0.38 eV on average (70% of their mean size), and too low in 16. Against seven measured activation energies of eliminations from silanes, halodisilanes and germanes in the gas, r²SCAN+rVV10 with zero-point terms was off by 0.18 eV on average (8%), and missed our mark on the changes between like reactions (0.28 eV off, or about 100% of their mean size). On those molecules ωB97M-V (7%) and CCSD(T) (5%) met our marks. The highest step of one atom's removal didn't predict the measured activation energies of eight whole etches of Si and SiO₂, and missed our mark. Three of those, all by halogens or their atoms, had a stage for which no path to a stable product was found, and the other five were off by 0.8 eV on average (about 80%). These checks, and any counts of repeated searches, are from calculations in our DFT code, another code. The quickest 26 of 28 steps that were searched afresh in both codes had the same sort of outcome, though in one a search found only a part of the path. Their r²SCAN+rVV10 barriers and other energies differed by a mean 0.018 eV (under 2%), and by at most 0.05 eV but for two reaction energies (0.13 and 0.28 eV), whose searches probably found different products. The other 2 weren't compared. RPBE has no dispersion term, so can put a state that dispersion binds, as it does a large adsorbed molecule, far too high. The methods' agreement is therefore also counted without it. A value “on a cluster” is a hybrid's on the slab, corrected to the named method on a cluster that is cut from it, and so isn't independent of that hybrid's."], "members": [{"member": "H₂O", "r²SCAN+rVV10": -0.61, "CCSD(T) on a cluster": -0.53, "HSE06-D3(BJ)": -0.53, "rev-vdW-DF2": -0.55, "RPBE": -0.07, "ωB97M-V on a cluster": -0.55}, {"member": "MeOH", "r²SCAN+rVV10": -0.59, "CCSD(T) on a cluster": -0.49, "HSE06-D3(BJ)": -0.47, "rev-vdW-DF2": -0.51, "RPBE": 0.07, "ωB97M-V on a cluster": -0.52}, {"member": "NH₃", "r²SCAN+rVV10": -0.6, "HSE06-D3(BJ)": -0.53, "rev-vdW-DF2": -0.54, "RPBE": -0.08, "ωB97M-V on a cluster": -0.55}], "agreement": {"margin": 0.03, "all methods but CCSD(T) on a cluster and RPBE and ωB97M-V on a cluster": {"on_each_member's_sign": {"agree": 3, "disagree": 0}, "on_each_pair's_order": {"agree": 0, "disagree": 0, "too_close_to_tell": 3}}, "all methods": {"on_each_member's_sign": {"agree": 2, "disagree": 1}, "on_each_pair's_order": {"agree": 0, "disagree": 0, "too_close_to_tell": 3}}, "HSE06-D3(BJ) against r²SCAN+rVV10": {"on_each_member's_sign": {"agree": 3, "disagree": 0}, "on_each_pair's_order": {"agree": 0, "disagree": 0, "too_close_to_tell": 3}, "mean_difference": 0.09, "mean_absolute_difference_as_percent_of_the_mean_size": 15.0, "mean_absolute_difference_in_changes_between_members_as_percent_of_their_mean_size": null}, "rev-vdW-DF2 against r²SCAN+rVV10": {"on_each_member's_sign": {"agree": 3, "disagree": 0}, "on_each_pair's_order": {"agree": 0, "disagree": 0, "too_close_to_tell": 3}, "mean_difference": 0.0667, "mean_absolute_difference_as_percent_of_the_mean_size": 11.1, "mean_absolute_difference_in_changes_between_members_as_percent_of_their_mean_size": null}, "RPBE against r²SCAN+rVV10": {"on_each_member's_sign": {"agree": 2, "disagree": 1}, "on_each_pair's_order": {"agree": 0, "disagree": 0, "too_close_to_tell": 3}, "mean_difference": 0.573, "mean_absolute_difference_as_percent_of_the_mean_size": 95.6, "mean_absolute_difference_in_changes_between_members_as_percent_of_their_mean_size": null}, "ωB97M-V on a cluster against r²SCAN+rVV10": {"on_each_member's_sign": {"agree": 3, "disagree": 0}, "on_each_pair's_order": {"agree": 0, "disagree": 0, "too_close_to_tell": 3}, "mean_difference": 0.06, "mean_absolute_difference_as_percent_of_the_mean_size": 10.0, "mean_absolute_difference_in_changes_between_members_as_percent_of_their_mean_size": null}, "CCSD(T) on a cluster against r²SCAN+rVV10": {"on_each_member's_sign": {"agree": 2, "disagree": 0}, "on_each_pair's_order": {"agree": 0, "disagree": 0, "too_close_to_tell": 1}, "mean_difference": 0.09, "mean_absolute_difference_as_percent_of_the_mean_size": 15.0, "mean_absolute_difference_in_changes_between_members_as_percent_of_their_mean_size": null}}}, {"quantity": "the reaction energy, in eV", "methods_and_checks": ["Plane-wave PAW DFT on slabs in VASP 6.6.1, with no zero-point terms. A learned potential proposed the structures, r²SCAN+rVV10 converged them, and any other method is a single point on those. Where 17 saddles from the same search were set against experiments, mostly for small molecules on silicon and metals, r²SCAN+rVV10's energy from the gas was off by 0.38 eV on average (70% of their mean size), and too low in 16. Against seven measured activation energies of eliminations from silanes, halodisilanes and germanes in the gas, r²SCAN+rVV10 with zero-point terms was off by 0.18 eV on average (8%), and missed our mark on the changes between like reactions (0.28 eV off, or about 100% of their mean size). On those molecules ωB97M-V (7%) and CCSD(T) (5%) met our marks. The highest step of one atom's removal didn't predict the measured activation energies of eight whole etches of Si and SiO₂, and missed our mark. Three of those, all by halogens or their atoms, had a stage for which no path to a stable product was found, and the other five were off by 0.8 eV on average (about 80%). These checks, and any counts of repeated searches, are from calculations in our DFT code, another code. The quickest 26 of 28 steps that were searched afresh in both codes had the same sort of outcome, though in one a search found only a part of the path. Their r²SCAN+rVV10 barriers and other energies differed by a mean 0.018 eV (under 2%), and by at most 0.05 eV but for two reaction energies (0.13 and 0.28 eV), whose searches probably found different products. The other 2 weren't compared. RPBE has no dispersion term, so can put a state that dispersion binds, as it does a large adsorbed molecule, far too high. The methods' agreement is therefore also counted without it. A value “on a cluster” is a hybrid's on the slab, corrected to the named method on a cluster that is cut from it, and so isn't independent of that hybrid's."], "members": [{"member": "H₂O", "r²SCAN+rVV10": 0.29, "CCSD(T) on a cluster": 0.27, "HSE06-D3(BJ)": 0.24, "rev-vdW-DF2": 0.26, "RPBE": 0.34, "ωB97M-V on a cluster": 0.28}, {"member": "MeOH", "r²SCAN+rVV10": 0.14, "CCSD(T) on a cluster": 0.09, "HSE06-D3(BJ)": 0.1, "rev-vdW-DF2": 0.1, "RPBE": 0.34, "ωB97M-V on a cluster": 0.12}, {"member": "NH₃", "r²SCAN+rVV10": 0.56, "HSE06-D3(BJ)": 0.45, "rev-vdW-DF2": 0.49, "RPBE": 0.63, "ωB97M-V on a cluster": 0.52}], "agreement": {"margin": 0.03, "all methods but CCSD(T) on a cluster and RPBE and ωB97M-V on a cluster": {"on_each_member's_sign": {"agree": 3, "disagree": 0}, "on_each_pair's_order": {"agree": 3, "disagree": 0}}, "all methods": {"on_each_member's_sign": {"agree": 3, "disagree": 0}, "on_each_pair's_order": {"agree": 2, "disagree": 0, "too_close_to_tell": 1}}, "HSE06-D3(BJ) against r²SCAN+rVV10": {"on_each_member's_sign": {"agree": 3, "disagree": 0}, "on_each_pair's_order": {"agree": 3, "disagree": 0}, "mean_difference": -0.0667, "mean_absolute_difference_as_percent_of_the_mean_size": 20.2, "mean_absolute_difference_in_changes_between_members_as_percent_of_their_mean_size": 16.7}, "rev-vdW-DF2 against r²SCAN+rVV10": {"on_each_member's_sign": {"agree": 3, "disagree": 0}, "on_each_pair's_order": {"agree": 3, "disagree": 0}, "mean_difference": -0.0467, "mean_absolute_difference_as_percent_of_the_mean_size": 14.1, "mean_absolute_difference_in_changes_between_members_as_percent_of_their_mean_size": 9.5}, "RPBE against r²SCAN+rVV10": {"on_each_member's_sign": {"agree": 3, "disagree": 0}, "on_each_pair's_order": {"agree": 2, "disagree": 0, "too_close_to_tell": 1}, "mean_difference": 0.107, "mean_absolute_difference_as_percent_of_the_mean_size": 32.3, "mean_absolute_difference_in_changes_between_members_as_percent_of_their_mean_size": 35.7}, "ωB97M-V on a cluster against r²SCAN+rVV10": {"on_each_member's_sign": {"agree": 3, "disagree": 0}, "on_each_pair's_order": {"agree": 3, "disagree": 0}, "mean_difference": -0.0233, "mean_absolute_difference_as_percent_of_the_mean_size": 7.1, "mean_absolute_difference_in_changes_between_members_as_percent_of_their_mean_size": 7.1}, "CCSD(T) on a cluster against r²SCAN+rVV10": {"on_each_member's_sign": {"agree": 2, "disagree": 0}, "on_each_pair's_order": {"agree": 1, "disagree": 0}, "mean_difference": -0.035, "mean_absolute_difference_as_percent_of_the_mean_size": 16.3, "mean_absolute_difference_in_changes_between_members_as_percent_of_their_mean_size": 20.0}}}]}